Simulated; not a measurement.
{"formula": "Si2CN4", "space_group": "Aea2", "property": "a dopant's or impurity's charge states, levels and formation energy", "of": {"defect": "Au on Si's site"}, "series": ["Guests on Si's site in Si2CN4 (Aea2)", "Au on Si's site in different crystals"], "results": {"r²SCAN": {"method": {"name": "r²SCAN supercell at one k-point, searched from several starting structures in PBEsol, corrected for its size, and set against HSE06's band edges, with the energies of the states that are stable or nearly so from a larger supercell of 168 atoms", "program": "VASP 6.6.1 for the supercells and the alignment of the band edges, and our DFT code for the host's permittivities, gap in HSE06 and competing phases, with our own scripts for the search, the relaxations and the size correction", "known_error": "As it's run here, against 33 measured levels of 4d and 5d metals on a site (21 in Si or Ge), this method was 0.18 eV off on average, or 14% of the gap (35% at worst), and mostly too high, where guessing mid-gap is 26% off. Any that it didn't find in the gap (5) count as at its edge. That passed our mark. The tests of the method as it's run here weren't blind: the calculation, and our rules for which values count, were refined after results on those cases had been seen, though nothing was fitted to them. Formation energies were checked only for 8 interstitial 3d metals in Si, and were 0.43 eV (16%) from measured ones on average, and mostly too low.", "formation_energies": "They are VASP's, all lowered by 0.02 eV, which is our DFT code's difference from it on single points at a charge of −2, each with its own elements. That is because VASP's PAW files here are lighter. At a charge of +2 the shifted energy still lies about 0.17 eV above our DFT code's."}, "values": {"host_band_gap_in_HSE06_eV": 5.77, "stable_charges": null, "transition_levels": [{"charges": "+2/+1", "above_valence_band_eV": null, "below_conduction_band_eV": null}, {"charges": "+1/0", "above_valence_band_eV": null, "below_conduction_band_eV": null}, {"charges": "0/-1", "above_valence_band_eV": 1.74, "below_conduction_band_eV": 4.03}, {"charges": "-1/-2", "above_valence_band_eV": 2.74, "below_conduction_band_eV": 3.03}, {"charges": "-2/-3", "above_valence_band_eV": 3.98, "below_conduction_band_eV": 1.79}], "formation_energy_with_fermi_level_at_valence_band_top_eV": {"+3": 4.96, "+2": 4.76, "+1": null, "0": 6.43, "-1": 8.17, "-2": 10.91, "-3": 14.89}, "formation_energy_with_fermi_level_in_mid_gap_eV": 5.14, "growth_for_these_energies": {"chemical_potentials_from_elements_at_0_K_eV": {"Au": 0.0, "Si": -2.98}, "in_equilibrium_with": ["the phases into which the crystal would decompose, in its place", "elemental Au", "solid Si₃N₄ from the Materials Project"]}, "unpaired_electrons": {"+2": 1, "+1": 0, "0": 1, "-1": null, "-2": 1, "-3": 0}, "capture_of_a_carrier": {"charge_before": -1, "captures": "electron", "zero_phonon_line_eV": 3.03, "relaxation_energy_eV": 0.74, "mean_phonon_energy_meV": 81, "huang_rhys_factor": null, "classical_barrier_to_nonradiative_capture_eV": 1.77, "emission_peak_if_radiative_eV": 2.29, "emission_width_at_300_K_eV": 0.6}}, "bader_charges": {"method": "Bader's partition of r²SCAN's density in our DFT code, on VASP's structures and spins, in units of e. They are usually much smaller than formal charges.", "by_the_cell's_charge": {"+2": {"guest": 0.64, "atom_that_it_replaces": 3.25, "nearest_neighbours": [{"element": "C", "count": 1, "mean_charge": 1.0, "in_the_perfect_crystal": 1.94}, {"element": "N", "count": 2, "mean_charge": -1.98, "in_the_perfect_crystal": -2.41}]}, "0": {"guest": 1.0, "atom_that_it_replaces": 3.25, "nearest_neighbours": [{"element": "N", "count": 4, "mean_charge": -1.71, "in_the_perfect_crystal": -2.26}]}, "−1": {"guest": 0.9, "atom_that_it_replaces": 3.25, "nearest_neighbours": [{"element": "N", "count": 4, "mean_charge": -1.83, "in_the_perfect_crystal": -2.26}]}, "−2": {"guest": 0.67, "atom_that_it_replaces": 3.25, "nearest_neighbours": [{"element": "N", "count": 3, "mean_charge": -1.82, "in_the_perfect_crystal": -2.21}]}, "−3": {"guest": 0.36, "atom_that_it_replaces": 3.25, "nearest_neighbours": [{"element": "C", "count": 1, "mean_charge": 1.68, "in_the_perfect_crystal": 1.94}, {"element": "N", "count": 2, "mean_charge": -1.73, "in_the_perfect_crystal": -2.11}]}}}, "second_code": {"method": "Our DFT code repeated the stable states in r²SCAN as single points on VASP's structures and spins, with its own PAW files and its own energies of the elements. It then searched each for a lower electronic state, with the spin free and the atoms held. The structures, the band edges, any change in a larger supercell and any hydrogen-like estimate are taken from the first calculation, so those aren't checked.", "levels_above_valence_band": {"(0/−1)": {"VASP_eV": 1.74, "dft_eV": 1.73, "difference_as_percent_of_the_gap": -0.2}, "(−1/−2)": {"VASP_eV": 2.74, "dft_eV": 2.73, "difference_as_percent_of_the_gap": -0.1}, "(−2/−3)": {"VASP_eV": 3.98, "dft_eV": 3.95, "difference_as_percent_of_the_gap": -0.5}}, "formation_energy_from_the_elements_in_mid_gap": {"VASP_eV": 8.14, "dft_eV": 8.11, "difference_as_percent": -0.3}, "search_by_charge": {"+2": "It found no state more than 0.05 eV lower.", "0": "It found no state more than 0.05 eV lower.", "−1": "It found no state more than 0.05 eV lower.", "−2": "It found no state more than 0.05 eV lower.", "−3": "It found no state more than 0.05 eV lower."}}, "g0w0": {"method": "Our DFT code ran G₀W₀ from r²SCAN, without spin–orbit coupling, on the host's own cell, with a k-mesh of 3×3×3, and on the defect's closed shells, with the supercell's 84 sites and one k-point. A closed shell's quasiparticle gives the level with the atoms held, and our own code corrects that for the cell's size, taking its charge as a point. VASP's energy of the relaxation that follows is added where an electron leaves, and subtracted where one arrives. A level that takes several electrons at once is the mean of its steps. These levels weren't converged in the cell's size or checked against measurements, and a d or f level can depend strongly on the functional from which G₀W₀ starts.", "host's_gap_eV": 7.07, "levels": {"(0/−1)": {"r²SCAN's_level_as_percent_of_HSE06's_gap": 30, "G₀W₀'s_level_above_its_valence_band_eV": 2.19, "as_percent_of_its_gap": 31, "steps": [{"from_charge": -1, "to_charge": 0, "G₀W₀'s_level_with_the_atoms_held_eV": 1.67, "r²SCAN's_relaxation_energy_eV": 0.49, "change_in_a_larger_supercell_eV": 0.03}]}, "(−1/−2)": {"r²SCAN's_level_as_percent_of_HSE06's_gap": 48, "G₀W₀'s_level_above_its_valence_band_eV": 3.14, "as_percent_of_its_gap": 44, "steps": [{"from_charge": -1, "to_charge": -2, "G₀W₀'s_level_with_the_atoms_held_eV": 3.8, "r²SCAN's_relaxation_energy_eV": 0.74, "change_in_a_larger_supercell_eV": 0.08}]}, "(−2/−3)": {"r²SCAN's_level_as_percent_of_HSE06's_gap": 69, "G₀W₀'s_level_above_its_valence_band_eV": 4.39, "as_percent_of_its_gap": 62, "steps": [{"from_charge": -3, "to_charge": -2, "G₀W₀'s_level_with_the_atoms_held_eV": 3.48, "r²SCAN's_relaxation_energy_eV": 0.85, "change_in_a_larger_supercell_eV": 0.07}]}}}}, "HSE06": {"method": {"name": "HSE06 supercell at one k-point, with the atoms relaxed from where r²SCAN left them after a search in PBEsol, and also from where the other hybrid did, and corrected for its size, with r²SCAN's changes of energy in a larger supercell of 168 atoms", "program": "Our DFT code, after the semilocal runs in VASP 6.6.1, with our own scripts for the search, the relaxations and the size correction", "known_error": "As it's run here, against 33 measured levels of 4d and 5d metals on a site (21 in Si or Ge), this method was 0.12 eV off on average, or 10% of the gap (32% at worst), and mostly too high, where guessing mid-gap is 26% off. Any that it didn't find in the gap (6) count as at its edge. That passed our mark. The tests of the method as it's run here weren't blind: the calculation, and our rules for which values count, were refined after results on those cases had been seen, though nothing was fitted to them."}, "values": {"host_band_gap_eV": 5.78, "stable_charges": null, "transition_levels": [{"charges": "+2/+1", "above_valence_band_eV": null, "below_conduction_band_eV": null}, {"charges": "+1/0", "above_valence_band_eV": null, "below_conduction_band_eV": null}, {"charges": "0/-1", "above_valence_band_eV": 1.48, "below_conduction_band_eV": 4.3}, {"charges": "-1/-2", "above_valence_band_eV": 2.66, "below_conduction_band_eV": 3.12}, {"charges": "-2/-3", "above_valence_band_eV": 3.9, "below_conduction_band_eV": 1.89}], "capture_of_a_carrier": {"charge_before": -1, "captures": "electron", "zero_phonon_line_eV": 3.12, "relaxation_energy_eV": 0.74, "mean_phonon_energy_meV": 96, "huang_rhys_factor": null, "classical_barrier_to_nonradiative_capture_eV": 1.9, "emission_peak_if_radiative_eV": 2.38, "emission_width_at_300_K_eV": 0.64}}}, "DD-RSH-CAM": {"method": {"name": "DD-RSH-CAM supercell at one k-point, with the atoms relaxed from where r²SCAN left them after a search in PBEsol, and also from where the other hybrid did, and corrected for its size, with r²SCAN's changes of energy in a larger supercell of 168 atoms", "program": "Our DFT code, after the semilocal runs in VASP 6.6.1, with our own scripts for the search, the relaxations and the size correction", "known_error": "As it's run here, against 31 measured levels of 4d and 5d metals on a site (21 in Si or Ge), this method was 0.17 eV off on average, or 13% of the gap (32% at worst), and mostly too high, where guessing mid-gap is 25% off. Any that it didn't find in the gap (6) count as at its edge. That passed our mark. It gave no value for 2 more. The tests of the method as it's run here weren't blind: the calculation, and our rules for which values count, were refined after results on those cases had been seen, though nothing was fitted to them."}, "values": {"host_band_gap_eV": 7.46, "stable_charges": null, "transition_levels": [{"charges": "+4/+3", "above_valence_band_eV": 0.45, "below_conduction_band_eV": 7.01}, {"charges": "+3/+2", "above_valence_band_eV": 0.65, "below_conduction_band_eV": 6.81}, {"charges": "+2/+1", "above_valence_band_eV": null, "below_conduction_band_eV": null}, {"charges": "+1/-1", "above_valence_band_eV": null, "below_conduction_band_eV": null}, {"charges": "-1/-2", "above_valence_band_eV": 3.38, "below_conduction_band_eV": 4.08}, {"charges": "-2/-3", "above_valence_band_eV": 4.81, "below_conduction_band_eV": 2.65}], "capture_of_a_carrier": {"charge_before": -1, "captures": "electron", "zero_phonon_line_eV": 4.08, "relaxation_energy_eV": 0.78, "mean_phonon_energy_meV": 104, "huang_rhys_factor": null, "classical_barrier_to_nonradiative_capture_eV": 3.46, "emission_peak_if_radiative_eV": 3.29, "emission_width_at_300_K_eV": 0.68}}}}, "agreement": "This defect has no settled list of stable charges in r²SCAN, HSE06 or DD-RSH-CAM, so the functionals aren't compared on those, or on whether it has donor or acceptor levels. Of the levels that can be compared, (−2/−3) differs most: r²SCAN, HSE06 and DD-RSH-CAM put it 69%, 67% and 64% of the way up their gaps, and differ by 5% of the gap. Levels that aren't settled in r²SCAN, HSE06 and DD-RSH-CAM are left out of this comparison, and may differ more. These results aren't independent: the hybrids start from r²SCAN's structures and spins, or from each other's, and try no other charge, and r²SCAN takes HSE06's band edges.", "formation_energy_from_the_elements_in_mid_gap": {"about": "The guest comes from its element at 0 K, and any atom that it replaces returns to its own, so no compound limits their chemical potentials. The Fermi level is in the middle of HSE06's gap, and each method has its own lowest charge there. The elements have r²SCAN's structures and magnetic orders in each method, but for weak moments and moves worth under 0.05 eV, and any change that r²SCAN found in a larger supercell is added in each. Unless it's noted otherwise, the r²SCAN and rev-vdW-DF2 values are VASP's, shifted by our DFT code's difference from it on single points in r²SCAN. The HSE06 value comes from the same code and supercells as its levels, with no dispersion forces. The rev-vdW-DF2 value comes from single points in VASP on r²SCAN's structures and spins, at each charge within 0.5 eV of the lowest in r²SCAN. HSE06's and rev-vdW-DF2's formation energies haven't been checked against measurements.", "r²SCAN": {"program": "VASP, shifted towards our DFT code", "charge": -2, "energy_eV": 8.11}, "HSE06": {"no_value": "It isn't settled in this method."}, "rev-vdW-DF2": {"program": "VASP, shifted towards our DFT code", "charge": -2, "energy_eV": 7.6}, "agreement": {"on_the_sign": "they agree", "spread_eV": 0.51, "spread_as_percent_of_the_mean_size": 6}}, "explaining_quantities": {"about": "These are for the first supercell, and the charges that came out stable, except those whose energy is only an estimate. Each functional relaxes from the last one's structure, and stops once it's predicted to gain under 8 meV more (16 in r²SCAN, after its first step), so distances may be a few hundredths of an Å off its own minimum, or still the last one's. One k-point can split bonds that should be equal, by as much as 6% for a soft centre in a narrow gap, and so a splitting of that size doesn't show a real distortion. A guest's move off its site may be false too. Orbitals are Kohn–Sham ones at the supercell's one k-point, which misses the band edges, and count from that functional's own valence-band top with no correction for the cell's charge, so they aren't transition levels. The nearest atoms needn't all be bonded.", "host_band_edges_on_r²SCAN's_structure_with_the_mean_potentials_aligned": {"r²SCAN": {"valence_band_top_eV": 0.0, "conduction_band_bottom_eV": 4.94}, "HSE06": {"valence_band_top_eV": -0.61, "conduction_band_bottom_eV": 5.17}}, "host_static_permittivity_in_r²SCAN_principal_values": [5.0, 5.1, 8.9], "r²SCAN": {"moments_and_shares": "within VASP's atomic spheres", "nearest_atoms_of_the_replaced_atom_Å": {"N": [1.69, 1.72, 1.73, 1.73]}, "by_charge": {"+2": {"is_settled": false, "nearest_atoms_Å": {"C": [1.94], "N": [2.04, 2.26, 2.9]}, "guest_off_its_site_Å": 1.13, "largest_move_of_a_host_atom_Å": 2.81, "the_cell's_moment_μB": 1, "moment_on_the_guest_μB": 0.3, "highest_filled_orbital": {"eV": 0.4, "percent_on_the_guest": 4}, "lowest_empty_orbital": {"eV": 1.4, "percent_on_the_guest": 44}}, "0": {"is_settled": false, "nearest_atoms_Å": {"N": [2.01, 2.04, 2.11, 2.16]}, "guest_off_its_site_Å": 0.51, "largest_move_of_a_host_atom_Å": 1.16, "the_cell's_moment_μB": 1, "moment_on_the_guest_μB": 0.22, "highest_filled_orbital": {"eV": 0.2, "percent_on_the_guest": 20}, "lowest_empty_orbital": {"eV": 0.89, "percent_on_the_guest": 35}}, "-1": {"is_settled": false, "nearest_atoms_Å": {"N": [2.0, 2.05, 2.22, 2.23]}, "guest_off_its_site_Å": 0.58, "largest_move_of_a_host_atom_Å": 1.19, "the_cell's_moment_μB": 0, "highest_filled_orbital": {"eV": 0.82, "percent_on_the_guest": 36}, "lowest_empty_orbital": {"eV": 1.45, "percent_on_the_guest": 47}}, "-2": {"is_settled": false, "nearest_atoms_Å": {"N": [2.03, 2.06, 2.23, 2.59]}, "guest_off_its_site_Å": 0.76, "largest_move_of_a_host_atom_Å": 1.26, "the_cell's_moment_μB": 1, "moment_on_the_guest_μB": 0.4, "highest_filled_orbital": {"eV": 1.28, "percent_on_the_guest": 45}, "lowest_empty_orbital": {"eV": 2.14, "percent_on_the_guest": 56}}, "-3": {"is_settled": false, "nearest_atoms_Å": {"N": [2.06, 2.06, 2.67], "C": [2.44]}, "guest_off_its_site_Å": 1.11, "largest_move_of_a_host_atom_Å": 1.34, "the_cell's_moment_μB": 0, "highest_filled_orbital": {"eV": 1.83, "percent_on_the_guest": 58}, "lowest_empty_orbital": {"eV": 5.15, "percent_on_the_guest": 0}}}}, "HSE06": {"moments_and_shares": "Hirshfeld's and Voronoi's, in our DFT code", "nearest_atoms_of_the_replaced_atom_Å": {"N": [1.69, 1.72, 1.73, 1.73]}, "by_charge": {"+2": {"is_settled": false, "nearest_atoms_Å": {"C": [1.97], "N": [2.03, 2.23, 2.94]}, "guest_off_its_site_Å": 1.11, "largest_move_of_a_host_atom_Å": 2.8, "the_cell's_moment_μB": 1, "moment_on_the_guest_μB": 0.4, "highest_filled_orbital": {"eV": 0.4, "percent_on_the_guest": 26}, "lowest_empty_orbital": {"eV": 2.33, "percent_on_the_guest": 38}}, "+1": {"is_settled": false, "nearest_atoms_Å": {"C": [1.88], "N": [2.11, 2.46, 2.89]}, "guest_off_its_site_Å": 1.26, "largest_move_of_a_host_atom_Å": 2.78, "the_cell's_moment_μB": 0, "highest_filled_orbital": {"eV": 1.27, "percent_on_the_guest": 32}, "lowest_empty_orbital": {"eV": 3.66, "percent_on_the_guest": 1}}, "0": {"is_settled": false, "nearest_atoms_Å": {"N": [1.99, 2.01, 2.03, 2.23]}, "guest_off_its_site_Å": 0.55, "largest_move_of_a_host_atom_Å": 1.09, "the_cell's_moment_μB": 1, "moment_on_the_guest_μB": 0.23, "highest_filled_orbital": {"eV": 0.22, "percent_on_the_guest": 6}, "lowest_empty_orbital": {"eV": 1.76, "percent_on_the_guest": 24}}, "-1": {"is_settled": false, "nearest_atoms_Å": {"N": [1.99, 2.03, 2.19, 2.21]}, "guest_off_its_site_Å": 0.57, "largest_move_of_a_host_atom_Å": 1.16, "the_cell's_moment_μB": 0, "highest_filled_orbital": {"eV": 0.67, "percent_on_the_guest": 22}, "lowest_empty_orbital": {"eV": 2.47, "percent_on_the_guest": 39}}, "-2": {"is_settled": false, "nearest_atoms_Å": {"N": [2.02, 2.05, 2.21, 2.6]}, "guest_off_its_site_Å": 0.74, "largest_move_of_a_host_atom_Å": 1.22, "the_cell's_moment_μB": 1, "moment_on_the_guest_μB": 0.51, "highest_filled_orbital": {"eV": 1.3, "percent_on_the_guest": 35}, "lowest_empty_orbital": {"eV": 3.12, "percent_on_the_guest": 47}}, "-3": {"is_settled": false, "nearest_atoms_Å": {"N": [2.04, 2.05, 2.66], "C": [2.45]}, "guest_off_its_site_Å": 1.1, "largest_move_of_a_host_atom_Å": 1.32, "the_cell's_moment_μB": 0, "highest_filled_orbital": {"eV": 1.9, "percent_on_the_guest": 47}, "lowest_empty_orbital": {"eV": 6.02, "percent_on_the_guest": 0}}}}, "DD-RSH-CAM": {"moments_and_shares": "Hirshfeld's and Voronoi's, in our DFT code", "nearest_atoms_of_the_replaced_atom_Å": {"N": [1.69, 1.72, 1.73, 1.73]}, "by_charge": {"+4": {"is_settled": false, "nearest_atoms_Å": {"N": [1.98, 1.99, 2.77], "C": [2.5]}, "guest_off_its_site_Å": 1.42, "largest_move_of_a_host_atom_Å": 1.92, "the_cell's_moment_μB": 1, "moment_on_the_guest_μB": 0.11, "highest_filled_orbital": {"eV": 0.32, "percent_on_the_guest": 7}, "lowest_empty_orbital": {"eV": 3.67, "percent_on_the_guest": 11}}, "+3": {"is_settled": false, "nearest_atoms_Å": {"C": [2.0], "N": [2.02, 2.27], "Si": [2.98]}, "guest_off_its_site_Å": 1.15, "largest_move_of_a_host_atom_Å": 2.75, "the_cell's_moment_μB": 2, "moment_on_the_guest_μB": 0.5, "highest_filled_orbital": {"eV": 0.17, "percent_on_the_guest": 3}, "lowest_empty_orbital": {"eV": 3.44, "percent_on_the_guest": 45}}, "+2": {"is_settled": false, "nearest_atoms_Å": {"C": [1.99], "N": [2.04, 2.28, 2.96]}, "guest_off_its_site_Å": 1.14, "largest_move_of_a_host_atom_Å": 2.74, "the_cell's_moment_μB": 1, "moment_on_the_guest_μB": 0.38, "highest_filled_orbital": {"eV": 0.36, "percent_on_the_guest": 1}, "lowest_empty_orbital": {"eV": 3.98, "percent_on_the_guest": 36}}, "+1": {"is_settled": false, "nearest_atoms_Å": {"C": [1.92], "N": [2.08, 2.62, 2.94]}, "guest_off_its_site_Å": 1.34, "largest_move_of_a_host_atom_Å": 2.7, "the_cell's_moment_μB": 0, "highest_filled_orbital": {"eV": 1.22, "percent_on_the_guest": 27}, "lowest_empty_orbital": {"eV": 5.57, "percent_on_the_guest": 0}}, "-1": {"is_settled": false, "nearest_atoms_Å": {"N": [1.99, 2.02, 2.2, 2.22]}, "guest_off_its_site_Å": 0.56, "largest_move_of_a_host_atom_Å": 1.14, "the_cell's_moment_μB": 0, "highest_filled_orbital": {"eV": 0.57, "percent_on_the_guest": 17}, "lowest_empty_orbital": {"eV": 4.07, "percent_on_the_guest": 39}}, "-2": {"is_settled": false, "nearest_atoms_Å": {"N": [2.02, 2.05, 2.19, 2.57]}, "guest_off_its_site_Å": 0.7, "largest_move_of_a_host_atom_Å": 1.2, "the_cell's_moment_μB": 1, "moment_on_the_guest_μB": 0.55, "highest_filled_orbital": {"eV": 1.25, "percent_on_the_guest": 31}, "lowest_empty_orbital": {"eV": 4.89, "percent_on_the_guest": 50}}, "-3": {"is_settled": false, "nearest_atoms_Å": {"N": [2.04, 2.05, 2.67], "C": [2.51]}, "guest_off_its_site_Å": 1.05, "largest_move_of_a_host_atom_Å": 1.3, "the_cell's_moment_μB": 0, "highest_filled_orbital": {"eV": 2.03, "percent_on_the_guest": 47}, "lowest_empty_orbital": {"eV": 7.69, "percent_on_the_guest": 0}}}}}, "structure": {"host": {"relaxed_in": "r²SCAN", "relaxed_by": "our DFT code", "cell": {"a": 5.467, "b": 13.926, "c": 4.85}, "sites": [["Si", "8b", 0.097, 0.2023, 0], ["C", "4a", 0, 0, 0.0491], ["N", "8b", 0.0282, 0.0856, 0.0553], ["N", "8b", 0.1257, 0.228, 0.6543]], "starting_structure": "a calculated one from the Materials Project"}, "defect_in_r²SCAN": {"supercell_vectors_Å": [[10.935, 0.0, 0.0], [5.467, -6.963, -7.274], [5.467, 6.963, -7.274]], "the_16_nearest_atoms_from_the_guest_by_charge_Å": {"+2, not settled": [["C", 0.14, -1.93, -0.15], ["N", -0.5, 1.85, 0.71], ["N", 0.82, 1.05, -1.82], ["N", 2.72, 0.03, 1.03], ["Si", -1.99, 2.25, -0.05], ["N", 0.03, -3.09, -0.03], ["N", -1.87, 1.87, -1.74], ["Si", -0.31, 2.15, 2.37], ["N", 3.15, -0.73, 0.32], ["Si", -0.32, 2.15, -2.44], ["N", 0.84, 1.04, 3.16], ["N", -2.67, -0.77, -2.13], ["Si", 2.37, 0.84, -2.45], ["N", -3.23, 1.29, 0.68], ["Si", 2.44, 0.59, 2.84], ["N", 2.92, -0.75, -2.35]], "0, not settled": [["N", 0.33, 0.96, -1.73], ["N", -0.54, -1.35, 1.43], ["N", -1.11, 1.6, 0.82], ["N", 1.91, 0.57, 0.83], ["C", -0.5, -2.47, 0.92], ["Si", 1.83, 0.5, -2.39], ["N", 2.05, -1.16, -2.06], ["Si", -0.93, 1.9, -2.38], ["Si", 1.87, 0.43, 2.55], ["Si", -2.62, 1.83, 0.05], ["Si", -0.91, 1.78, 2.5], ["N", -2.43, 1.48, -1.62], ["Si", 2.88, 1.75, 0.04], ["N", 0.35, 0.88, 3.24], ["N", -0.46, -3.58, 0.46], ["N", 3.08, 1.41, -1.63]], "-1, not settled": [["N", 0.34, 0.98, -1.71], ["N", -0.51, -1.33, 1.48], ["N", 1.96, 0.58, 0.86], ["N", -1.14, 1.72, 0.85], ["C", -0.46, -2.43, 0.97], ["Si", 1.84, 0.55, -2.36], ["Si", -0.92, 1.93, -2.34], ["N", 2.11, -1.11, -2.12], ["Si", 1.88, 0.48, 2.54], ["Si", -2.61, 1.91, 0.08], ["Si", -0.91, 1.85, 2.5], ["N", -2.43, 1.55, -1.61], ["Si", 2.89, 1.76, 0.1], ["N", 0.36, 0.95, 3.26], ["N", -0.4, -3.55, 0.48], ["N", 3.09, 1.47, -1.6]], "-2, not settled": [["N", 0.34, 0.93, -1.77], ["N", -0.63, -1.26, 1.5], ["N", 1.85, 0.88, 0.88], ["N", -1.14, 2.14, 0.91], ["C", -0.48, -2.35, 0.99], ["Si", 1.87, 0.66, -2.39], ["Si", -0.85, 2.0, -2.3], ["Si", 1.82, 0.74, 2.54], ["N", -2.39, 1.72, -1.57], ["Si", -2.58, 2.16, 0.12], ["N", 2.37, -0.97, -2.27], ["Si", -0.96, 2.13, 2.54], ["Si", 2.87, 1.95, 0.09], ["N", 0.32, 1.18, 3.28], ["N", -0.29, -3.47, 0.52], ["N", 3.08, 1.63, -1.6]], "-3, not settled": [["N", 0.56, 1.11, -1.64], ["N", -0.51, -1.09, 1.68], ["C", -0.27, -2.14, 1.13], ["N", 2.12, 1.23, 1.06], ["N", -0.88, 2.49, 1.08], ["Si", -0.58, 2.23, -2.13], ["Si", 2.11, 0.9, -2.19], ["N", -2.13, 2.0, -1.41], ["N", 0.03, -3.27, 0.71], ["Si", -2.3, 2.42, 0.28], ["N", 2.66, -0.72, -2.1], ["Si", 2.09, 1.04, 2.67], ["N", -3.03, -0.62, -1.93], ["Si", -0.68, 2.39, 2.7], ["N", 0.59, 1.44, 3.44], ["C", -2.79, -1.8, -1.87]]}}}, "notes": {"on all the methods": ["Charges from +5 to −3 were calculated, in a supercell of 84 atoms whose images lie 10.9 Å apart. There, at one mean-value k-point, away from Γ, VASP relaxed 163 defect structures with PBEsol, and then, with r²SCAN, the best at each charge that the defect held. A relaxation stops, often at its first step in the second functional, once it is predicted to gain under 4 meV more in the first or 8 meV in the second (16 after its first step), and that gain is counted. One that runs out of steps may have up to 50 meV left. The size correction (after Kumagai and Oba) uses a static permittivity of 5.0 to 8.9 by axis. Of the structures in PBEsol, 84 began from random distortions, at charges of +3, +2, +1, 0, −1, −2 and −3, and 13 of these came to no usable end. Where PBEsol left other forms near the best there, the lowest few were relaxed in r²SCAN too. Last, twelve in PBEsol began from the best structure of a nearby charge. That stage found no clearly lower state that is counted. Since the first supercell's size can decide between close structures, four more of them, at charges of 0, −2 and −3, were relaxed in r²SCAN in a larger one too. No clearly lower state came of that. Its best at +5 was so far from stable in PBEsol that it was taken no further.", "Only the nearest neighbours are listed, so longer bonds may be left out.", "Every value leaves out spin–orbit coupling, which in r²SCAN hardly changes the host's gap. It is strong in the 5d shell of Au, so any level or spin that involves that shell is less sure.", "The host was relaxed with its symmetry kept. On a coarser k-mesh that both codes took, VASP's gap with the supercell's PAW files differs from our DFT code's in HSE06 by +0.001 eV (+0.0%), and in DD-RSH-CAM by +0.026 eV (+0.4%).", "DD-RSH-CAM's share of exact exchange comes from the electronic permittivity in r²SCAN, and wasn't made self-consistent. Fitted to the screening in the random-phase approximation on r²SCAN's bands, its inverse range is 1.31 Å⁻¹.", "The search can still miss a lower structure. In 91 settled defects of a random sample, twelve further random starting structures at each charge that they held lowered the least energy at some Fermi level by over 0.1 eV in 11, in r²SCAN's first supercell. The median of those falls was 0.4 eV (17% of the gap), and the largest 1.9 eV. Counting unstable charges too, 27 of 424 states fell by over 0.1 eV. This record's values include no such further random structures.", "To scale any error here, 0.1 eV is 1.7% of this crystal's gap in HSE06. The tests and other runs of ours that the methods' notes cite mostly used earlier builds of the programs."], "on r²SCAN": ["Aligned by the mean electrostatic potential, HSE06's valence-band top lies 0.61 eV below r²SCAN's, and its conduction-band bottom 0.23 eV above r²SCAN's, whose gap is 4.94 eV with the supercell's settings. Unless it is said below, a deep level stays put while those edges move, so its depth changes by that edge's shift.", "With r²SCAN, VASP also relaxed the states that are stable or nearly so in a larger supercell, of 168 atoms whose images lie 13.9 Å apart, and corrected them likewise. That changed their energies by +0.34 eV at +3, +0.29 eV at +2, +0.16 eV at +1, 0.00 eV at 0, +0.03 eV at −1, +0.11 eV at −2 and +0.17 eV at −3. The results include those changes, while the structures and the relaxation that follows a capture are the first cell's. Any other charge takes the change of the nearest one that was repeated. Counting from the valence-band top, the first cell alone gave (+2/0) at 0.98 eV; (0/−1) at 1.71 eV; (−1/−2) at 2.66 eV; (−2/−3) at 3.91 eV. Not all of that is settled. A still larger cell might move (+2/0) and the formation energy by up to as much again, either way.", "At a charge of −1, it has 4 N at 2.00 to 2.23 Å, where Si had 4 N at 1.69 to 1.73 Å, and lies 0.6 Å off the site, and one N atom has moved 1.2 Å away from the defect's site. At a charge of −2, with one unpaired electron and 76% of the atoms' spin on one Au and one N, it has 3 N at 2.03 to 2.23 Å, where Si had 4 N at 1.69 to 1.73 Å (of which 1 N is now 2.59 Å away), and lies 0.8 Å off the site, and one N atom has moved 1.3 Å away from the defect's site. At a charge of 0, with one unpaired electron and 73% of the atoms' spin on two N and one Au, it has 4 N at 2.01 to 2.16 Å, where Si had 4 N at 1.69 to 1.73 Å, and lies 0.5 Å off the site, and one N atom has moved 1.2 Å away from the defect's site. At a charge of −3, it has 2 N at 2.06 Å and 1 C at 2.44 Å, where Si had 4 N at 1.69 to 1.73 Å (of which 2 N are now 2.67 to 2.85 Å away), and lies 1.1 Å off the site, and one N atom has moved 1.3 Å away from the defect's site. At a charge of +2, with one unpaired electron and 75% of the atoms' spin on one Au and one N, it has 1 C at 1.94 Å and 2 N at 2.04 to 2.26 Å, where Si had 4 N at 1.69 to 1.73 Å (of which 2 N are now 2.90 to 3.25 Å away), and lies 1.1 Å off the site, and one N atom has moved 2.8 Å off its site, and two N have formed a bond of 1.12 Å.", "By these energies the crystal can't form from N₂ at 1000 K and 1 bar (−1.03 eV for N), so, of the growths that its competing phases allow, the one that needs the least of that gas is taken, whether or not it is the best. These energies put the crystal 82 meV per atom above its competing phases of other formulas, so it is taken as level with them, which narrows the chemical potentials' range or fixes them.", "At a charge of −1 the defect can capture an electron from the conduction-band bottom, which frees 3.03 eV. The atoms then move, by 4.4 amu^½ Å in mass-weighted distance, and give 0.74 eV to phonons, so the emission peaks at 2.29 eV. Of that relaxation, 0.27 eV is the correction for the cell's size, mostly for the ions' polarisation beyond it. The motion and its forces are only those within the cell. By the forces that set off that motion, the phonons' mean energy is 81 meV. That makes the band 0.58 eV wide at half its height in the cold, and 0.60 eV at 300 K. The two states' parabolas cross 1.8 eV up, which is the classical barrier to capture without light. Any error in HSE06's gap passes into these energies. Stiff modes rule the phonons' mean energy, and far softer ones the atoms' motion, so that Huang–Rhys factor can't be trusted. This isn't the light of a transition within Au's own d or f shells, which wasn't calculated. The electron is taken from its band's edge, though by this method it first traps itself in this crystal, by 1.38 eV, which would lower the zero-phonon line by as much. In our tests of an earlier version of this method in GaN, emission peaks were 0.15 to 0.9 eV too low, or 4 to 26% of its gap.", "Where Au has a partly filled d or f shell, its levels are less sure, since r²SCAN misplaces such a shell. The spin isn't settled, since in the first supercell, with two unpaired electrons the charge of −1 lies only about 0.03 eV higher than with none.", "The closed shell at a charge of +1 came out unstable beside a stable open one, from whose structure it may not have been started. So a lower form or spin of it may have been missed, and its energy and levels aren't settled.", "These numbers aren't settled, and are only for information. The charges that came out stable are +2, 0, −1, −2 and −3. With the Fermi level at the valence-band top, the formation energy came out at 5.77 eV at a charge of +1. Counted from the valence-band top, the runs put the level (+2/0) at 0.83 eV.", "With the Fermi level at the valence-band top, the formation energy is 6.42 eV at a charge of +4. By these runs that charge is never stable, and in a larger cell the defect may not keep it.", "With the Fermi level less than 0.81 eV below the conduction-band bottom its energy is below zero, so it would form until it had pushed the Fermi level back. No growth is in equilibrium with so unstable a crystal. ", "The supercell's shape and volume were held, and the strain around this Au reaches its images, so the formation energies may be too high or too low.", "The size correction reaches 2.4 eV in the first supercell, so the energy at a charge of +3 and −3 is less sure. Its structure at a charge of +1 isn't described here, and may differ by bonds that are broken or made. HSE06 often makes so wide a gap too narrow, by a few tenths of an eV or, in the widest, by over 2 eV, so levels may lie further from one edge or both than is given, and one just inside the true gap may be missed. The edges' error also passes into the formation energies of charged states, and of those with a shallow or localised carrier.", "The chemical potentials rest on energies at 0 K in r²SCAN, by our DFT code, of the elements, the host and any competing phases, each relaxed within its symmetry and searched for lower magnetic states in small cells. Those phases were picked from lists of known and predicted crystals by earlier calculations and learned potentials' estimates, so one may have been missed. Unmeasured cells that seem to be only the host with a little of the guest weren't counted."], "on HSE06": ["Our DFT code then relaxed the perfect cell and 14 of the defect's structures in HSE06, on the same lattice. The perfect cell's atoms moved by up to 0.01 Å, which gained 0.07 eV, and the defect's structures were given the same moves beforehand. The valence-band top and the gap of 5.78 eV are HSE06's by our DFT code for the crystal's own cell, whose atoms were relaxed likewise, but on a k-mesh and with its symmetry kept. That widened the gap by 0.01 eV.", "The study in r²SCAN has these doubts. The closed shell at a charge of +1 came out unstable beside a stable open one, from whose structure it may not have been started. So a lower form or spin of it may have been missed, and its energy and levels aren't settled. The hybrid started only from its structures and what those became in the other hybrid, so a level beside a charge of +1 isn't settled here either.", "At each structure's end our DFT code searched for a lower electronic state, with the net spin free. The atoms were held in that search, so it can miss a state that is lower only once they have moved. At a charge of −1 the state that counts is that search's, with opposed moments and no net spin, and lies 0.04 eV below the state with no net spin from which the search began, which is part of its gain on relaxing.", "At a charge of +4 the defect was also relaxed from the structure and spin that it has in DD-RSH-CAM, which gave the state that counts, whose gain on relaxing is from there. At a charge of +1 the defect was also relaxed from the structure and spin that it has in DD-RSH-CAM, which gave no clearly lower state that it holds tightly. At a charge of 0 the defect was also relaxed from the structure and spin that it has in DD-RSH-CAM, which gave the state that counts, whose gain on relaxing is from there.", "With r²SCAN, VASP also relaxed the states that are stable or nearly so in a larger supercell, of 168 atoms whose images lie 13.9 Å apart, and corrected them likewise. That changed their energies by +0.34 eV at +3, +0.29 eV at +2, +0.16 eV at +1, 0.00 eV at 0, +0.03 eV at −1, +0.11 eV at −2 and +0.17 eV at −3. HSE06 wasn't run in that cell, and its energies at those charges are given the same changes. A still larger cell might move a level by up to as much again, either way. Any other charge takes the change of the nearest one that was repeated.", "As the Fermi level rises through the gap, the defect's charge seems to go from +2 to +1, then 0, then −1, then −2, then −3. (+2/+1) isn't settled, and came out 0.90 eV above the valence-band top and 4.88 eV below the conduction-band bottom. (+1/0) isn't settled, and came out 1.21 eV above the valence-band top and 4.57 eV below the conduction-band bottom. (0/−1) lies 1.48 eV above the valence-band top and 4.30 eV below the conduction-band bottom. (−1/−2) lies 2.66 eV above the valence-band top and 3.12 eV below the conduction-band bottom. (−2/−3) lies 3.90 eV above the valence-band top and 1.89 eV below the conduction-band bottom.", "Counting from the valence-band top, the study from r²SCAN's energies, in HSE06's gap of 5.77 eV on r²SCAN's structure, has (+2/0) at 0.83 eV; (0/−1) at 1.74 eV; (−1/−2) at 2.74 eV; (−2/−3) at 3.98 eV. Not all of that study's levels are settled.", "At a charge of −1, it has 4 N at 1.99 to 2.21 Å, where Si had 4 N at 1.69 to 1.73 Å, and lies 0.6 Å off the site, and one N atom has moved 1.2 Å away from the defect's site. At a charge of 0, with one unpaired electron and 66% of the atoms' spin on one N and one Au, it has 4 N at 1.99 to 2.23 Å, where Si had 4 N at 1.69 to 1.73 Å, and lies 0.6 Å off the site, and one N atom has moved 1.1 Å away from the defect's site. At a charge of −2, with one unpaired electron and 51% of the atoms' spin on one Au, it has 3 N at 2.02 to 2.21 Å, where Si had 4 N at 1.69 to 1.73 Å (of which 1 N is now 2.60 Å away), and lies 0.7 Å off the site, and one N atom has moved 1.2 Å away from the defect's site. At a charge of +1, it has 1 C at 1.88 Å and 1 N at 2.11 Å, where Si had 4 N at 1.69 to 1.73 Å (of which 3 N are now 2.46 to 3.23 Å away), and lies 1.3 Å off the site, and one N atom has moved 2.8 Å off its site, and two N have formed a bond of 1.09 Å. At a charge of −3, it has 2 N at 2.05 Å and 1 C at 2.45 Å, where Si had 4 N at 1.69 to 1.73 Å (of which 2 N are now 2.66 to 2.85 Å away), and lies 1.1 Å off the site, and one N atom has moved 1.3 Å away from the defect's site.", "The defect's own relaxation in HSE06 gained 0.20 eV at +4, 0.25 eV at +3, 0.20 eV at +2, 0.21 eV at +1, 0.14 eV at 0, 0.09 eV at −1, 0.03 eV at −2 and 0.02 eV at −3.", "At a charge of −1 the defect can capture an electron from the conduction-band bottom, which frees 3.12 eV. The atoms then move, by 4.2 amu^½ Å in mass-weighted distance, and give 0.74 eV to phonons, so the emission peaks at 2.38 eV. Of that relaxation, 0.28 eV is the correction for the cell's size, mostly for the ions' polarisation beyond it. The motion and its forces are only those within the cell. By the forces that set off that motion, the phonons' mean energy is 96 meV. That makes the band 0.63 eV wide at half its height in the cold, and 0.64 eV at 300 K. The two states' parabolas cross 1.9 eV up, which is the classical barrier to capture without light. Any error in HSE06's gap passes into these energies. Stiff modes rule the phonons' mean energy, and far softer ones the atoms' motion, so that Huang–Rhys factor can't be trusted. This isn't the light of a transition within Au's own d or f shells, which wasn't calculated. This hybrid's light, as it's calculated here, wasn't checked against measurement.", "Where Au has a partly filled d or f shell, its levels are less sure, since its starting structures and spins come from semilocal functionals, and a hybrid too can misplace such a shell.", "HSE06 often makes so wide a gap too narrow, by a few tenths of an eV or, in the widest, by over 2 eV, so levels may lie further from one edge or both than is given, and one just inside the true gap may be missed.", "The search can miss holes that are trapped on separate anions, and the hybrid was given a further start for them only where its notes say so, on one choice of atoms. So a state with several holes may lie lower than any here, by some tenths of an eV or more, which would move or add levels on the valence band's side."], "on DD-RSH-CAM": ["Our DFT code then relaxed the perfect cell and 13 of the defect's structures in DD-RSH-CAM, on the same lattice. The perfect cell's atoms moved by up to 0.05 Å, which gained 0.36 eV, and the defect's structures were given the same moves beforehand. The valence-band top and the gap of 7.46 eV are DD-RSH-CAM's by our DFT code for the crystal's own cell, whose atoms were relaxed likewise, but on a k-mesh and with its symmetry kept. That widened the gap by 0.04 eV. DD-RSH-CAM's share of exact exchange falls from 100% at short range to 30% at long range, which is the inverse of the crystal's electronic permittivity, and is half way between at 0.4 Å.", "The study in r²SCAN has these doubts. The closed shell at a charge of +1 came out unstable beside a stable open one, from whose structure it may not have been started. So a lower form or spin of it may have been missed, and its energy and levels aren't settled. The hybrid started only from its structures and what those became in the other hybrid, so a level beside a charge of +1 isn't settled here either.", "At each structure's end our DFT code searched for a lower electronic state, with the net spin free. The atoms were held in that search, so it can miss a state that is lower only once they have moved. At a charge of −1 the state that counts is that search's, with opposed moments and no net spin, and lies 0.16 eV below the state with no net spin from which the search began, which is part of its gain on relaxing.", "At a charge of +1 the defect was also relaxed from the structure and spin that it has in HSE06, which gave no clearly lower state that it holds tightly. At a charge of 0 the defect was also relaxed from the structure and spin that it has in HSE06, which gave no clearly lower state that it holds tightly.", "With r²SCAN, VASP also relaxed the states that are stable or nearly so in a larger supercell, of 168 atoms whose images lie 13.9 Å apart, and corrected them likewise. That changed their energies by +0.34 eV at +3, +0.29 eV at +2, +0.16 eV at +1, 0.00 eV at 0, +0.03 eV at −1, +0.11 eV at −2 and +0.17 eV at −3. DD-RSH-CAM wasn't run in that cell, and its energies at those charges are given the same changes. A still larger cell might move a level by up to as much again, either way. Any other charge takes the change of the nearest one that was repeated.", "As the Fermi level rises through the gap, the defect's charge seems to go from +4 to +3, then +2, then +1, then −1, then −2, then −3. (+4/+3) lies 0.45 eV above the valence-band top and 7.01 eV below the conduction-band bottom. (+3/+2) lies 0.65 eV above the valence-band top and 6.81 eV below the conduction-band bottom. (+2/+1) isn't settled, and came out 1.70 eV above the valence-band top and 5.76 eV below the conduction-band bottom. (+1/−1) isn't settled, and came out 2.31 eV above the valence-band top and 5.15 eV below the conduction-band bottom. It takes more than one electron at once, but there the charge 0 lies 0.01 eV higher, so near that a negative U isn't shown. (−1/−2) lies 3.38 eV above the valence-band top and 4.08 eV below the conduction-band bottom. (−2/−3) lies 4.81 eV above the valence-band top and 2.65 eV below the conduction-band bottom.", "Counting from the valence-band top, the study from r²SCAN's energies, in HSE06's gap of 5.8 eV, has (+2/0) at 0.83 eV; (0/−1) at 1.74 eV; (−1/−2) at 2.74 eV; (−2/−3) at 3.98 eV. That puts (+2/0) 4.94 eV, (0/−1) 4.03 eV, (−1/−2) 3.03 eV and (−2/−3) 1.79 eV below HSE06's conduction-band bottom. Not all of that study's levels are settled.", "At a charge of −1, it has 4 N at 1.99 to 2.22 Å, where Si had 4 N at 1.69 to 1.73 Å, and lies 0.6 Å off the site, and one N atom has moved 1.1 Å away from the defect's site. At a charge of −2, with one unpaired electron and 55% of the atoms' spin on one Au, it has 3 N at 2.02 to 2.19 Å, where Si had 4 N at 1.69 to 1.73 Å (of which 1 N is now 2.57 Å away), and lies 0.7 Å off the site, and one N atom has moved 1.2 Å away from the defect's site. At a charge of +1, it has 1 C at 1.92 Å and 1 N at 2.08 Å, where Si had 4 N at 1.69 to 1.73 Å (of which 3 N are now 2.62 to 3.22 Å away), and lies 1.3 Å off the site, and one N atom has moved 2.7 Å off its site, and two N have formed a bond of 1.08 Å. At a charge of −3, it has 2 N at 2.05 Å, where Si had 4 N at 1.69 to 1.73 Å (of which 2 N are now 2.67 to 2.80 Å away), and lies 1.0 Å off the site, and one N atom has moved 1.3 Å away from the defect's site. At a charge of +2, with one unpaired electron and 74% of the atoms' spin on one N and one Au, it has 1 C at 1.99 Å and 2 N at 2.04 to 2.28 Å, where Si had 4 N at 1.69 to 1.73 Å (of which 2 N are now 2.96 to 3.21 Å away), and lies 1.1 Å off the site, and one N atom has moved 2.7 Å off its site, and two N have formed a bond of 1.08 Å.", "The defect's own relaxation in DD-RSH-CAM gained 1.49 eV at +4, 1.38 eV at +3, 1.27 eV at +2, 1.34 eV at +1, 0.28 eV at 0, 0.28 eV at −1, 0.17 eV at −2 and 0.16 eV at −3.", "At a charge of −1 the defect can capture an electron from the conduction-band bottom, which frees 4.08 eV. The atoms then move, by 3.4 amu^½ Å in mass-weighted distance, and give 0.78 eV to phonons, so the emission peaks at 3.29 eV. Of that relaxation, 0.29 eV is the correction for the cell's size, mostly for the ions' polarisation beyond it. The motion and its forces are only those within the cell. By the forces that set off that motion, the phonons' mean energy is 104 meV. That makes the band 0.67 eV wide at half its height in the cold, and 0.68 eV at 300 K. The two states' parabolas cross 3.5 eV up, which is the classical barrier to capture without light. Any error in DD-RSH-CAM's gap passes into these energies. Stiff modes rule the phonons' mean energy, and far softer ones the atoms' motion, so that Huang–Rhys factor can't be trusted. This isn't the light of a transition within Au's own d or f shells, which wasn't calculated. This hybrid's light, as it's calculated here, wasn't checked against measurement.", "Where Au has a partly filled d or f shell, its levels are less sure, since its starting structures and spins come from semilocal functionals, and a hybrid too can misplace such a shell.", "The charge +3 is stable by only 0.10 eV, which is within this method's error, so it may not be stable at all. In the study in r²SCAN, the last hole at a charge of +4 and +3 is bound hardly more deeply, if at all, than one that traps itself in the perfect crystal, which gains 0.30 eV with its self-interaction avoided. So it may belong or pass to the host, and those charges may not be stable.", "The search can miss holes that are trapped on separate anions, and the hybrid was given a further start for them only where its notes say so, on one choice of atoms. So a state with several holes may lie lower than any here, by some tenths of an eV or more, which would move or add levels on the valence band's side."]}, "run_times": ["HSE06 single point, with a search for lower states, in our DFT code, 2 runs (84 atoms): 262 to 426 s each on 8 vCPUs (AMD EPYC, Intel Xeon).", "HSE06 relaxation, with a search for lower states, in our DFT code, 15 runs (84 atoms): 236 to 2,613 s each on 8 vCPUs (AMD EPYC, Intel Xeon).", "HSE06 band edges of the host in our DFT code (14 atoms): 15 s on 16 vCPUs (AMD EPYC).", "HSE06 relaxation of the host's own cell in our DFT code (14 atoms): 46 s on 8 vCPUs (Intel Xeon).", "HSE06 band edges of the host in our DFT code (14 atoms): 40 s on 8 vCPUs (AMD EPYC).", "DD-RSH-CAM single point, with a search for lower states, in our DFT code, 2 runs (84 atoms): 283 to 714 s each on 8 vCPUs (AMD EPYC, Intel Xeon).", "DD-RSH-CAM relaxation, with a search for lower states, in our DFT code, 15 runs (84 atoms): 471 to 15,656 s each on 8 vCPUs (AMD EPYC, Intel Xeon).", "DD-RSH-CAM band edges of the host in our DFT code (14 atoms): 22 s on 16 vCPUs (AMD EPYC).", "DD-RSH-CAM relaxation of the host's own cell in our DFT code (14 atoms): 86 s on 8 vCPUs (AMD EPYC).", "DD-RSH-CAM band edges of the host in our DFT code (14 atoms): 120 s on 8 vCPUs (Intel Xeon).", "HSE06 single point of a reference in our DFT code, 2 runs (1 to 2 atoms): 13 to 36 s each on 8 vCPUs (AMD EPYC).", "r²SCAN single point, with a search for lower states, in our DFT code, 6 runs (84 atoms): 35 to 316 s each on 8 vCPUs (AMD EPYC, Intel Xeon).", "r²SCAN single point of a reference in our DFT code, 2 runs (1 to 2 atoms): 3 to 6 s each on 8 vCPUs (AMD EPYC, Intel Xeon).", "G₀W₀ of the host in our DFT code (14 atoms): 20 s on 16 vCPUs (Intel Xeon).", "G₀W₀ of a doped supercell in our DFT code, 3 runs (84 atoms): 52 to 87 s each on 16 vCPUs (AMD EPYC)."]}